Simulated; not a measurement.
{"formula": "Ag7Au5", "space_group": "Pmm2", "property": "electric field gradients and quadrupole couplings", "method": {"name": "r²SCAN", "program": "dft", "known_error": "These runs use's own PAW data, which differ from the ground state's."}, "notes": ["The gradients are for atoms at rest. Vzz is the tensor's principal value of largest size. A coupling is the size of eQVzz/h, for the isotope's tabulated quadrupole moment Q (Stone, IAEA, INDC(NDS)-0833, 2021). A site's number counts its element's sites in the structure's order.", "Spin–orbit coupling is left out, which can move the gradients at and beside Au. In our tests it moved some heavy elements' by next to nothing, and Bi's in Bi₂Se₃ by over half."], "caution": "Some of these results are doubtful; see the notes after them.", "values": {"sites": {"Ag1": {"Vzz_1e21_V_per_m2": 2.26, "asymmetry": 0.82}, "Ag2": {"Vzz_1e21_V_per_m2": -1.41, "asymmetry": 0.32}, "Ag3": {"Vzz_1e21_V_per_m2": -2.5, "asymmetry": 0.69}, "Ag4": {"Vzz_1e21_V_per_m2": -3.27, "asymmetry": 0.83}, "Ag5": {"Vzz_1e21_V_per_m2": -2.09, "asymmetry": 0.19}, "Au1": {"Vzz_1e21_V_per_m2": 4.95, "asymmetry": 0.83, "Vzz_axis": "along b (towards a neighbouring Ag)", "isotope": "197Au", "quadrupole_coupling_size_MHz": 65.5, "highest_NQR_line_MHz": 36.3}, "Au2": {"Vzz_1e21_V_per_m2": 6.56, "asymmetry": 0.06, "Vzz_axis": "at 42° to its shortest bond (to Ag)", "isotope": "197Au", "quadrupole_coupling_size_MHz": 86.8, "highest_NQR_line_MHz": 43.4}, "Au3": {"Vzz_1e21_V_per_m2": 4.6, "asymmetry": 0.69, "Vzz_axis": "at 43° to its shortest bond (to Ag)", "isotope": "197Au", "quadrupole_coupling_size_MHz": 60.8, "highest_NQR_line_MHz": 32.7}}}, "structure": {"cell": {"a": 2.9, "b": 8.716, "c": 8.24}, "sites": [["Ag", "1a", 0, 0, 0], ["Ag", "1a", 0, 0, 0.4961], ["Ag", "1d", 0.5, 0.5, 0.2456], ["Ag", "2g", 0, 0.3346, 0.4986], ["Ag", "2h", 0.5, 0.1634, 0.7467], ["Au", "1d", 0.5, 0.5, 0.7459], ["Au", "2g", 0, 0.3306, 0.9955], ["Au", "2h", 0.5, 0.1697, 0.25]], "relaxed_in": "r²SCAN", "starting_structure": "a calculated one from the Alexandria database"}, "ground_state": {"method": "r²SCAN", "program": "dft", "energy_above_hull_meV_per_atom": 23, "magnetic_order": "none"}, "notes_on_the_results": {"notes": ["At Au1, a coarser mesh of k-points changes the gradient by 14%.", "At Au2, a coarser mesh of k-points changes the gradient by 11%.", "At Au3, a coarser mesh of k-points changes the gradient by 16%.", "By Löwdin's projections in the DFT code, Au1's d orbitals hold 9.79 electrons, and dxy + dx²−y² − (dxz + dyz)/2 − dz² is −0.01, with z along the axis of Vzz; Au2's d orbitals hold 9.79 electrons, and dxy + dx²−y² − (dxz + dyz)/2 − dz² is −0.01, with z along the axis of Vzz; Au3's d orbitals hold 9.79 electrons, and dxy + dx²−y² − (dxz + dyz)/2 − dz² is −0.01, with z along the axis of Vzz. These counts move charge from anions to cations, so they compare only between sites with like neighbours, and to about 0.03 electron. A positive imbalance makes Vzz more positive, but uneven p orbitals, which aren't counted, often outweigh it.", "The gradient at Au1, Au2 and Au3 is less sure than the known error says. Those of linear gold(I) were 11 to 38% too small, and those of square-planar gold(III) up to 1.9 mm/s off, most of all where the measured one is near zero.", "At Ag1, Ag2, Ag3, Ag4 and Ag5, a coarser mesh of k-points may change the gradient by up to a quarter, or by 0.04 × 10²¹ V/m² where it is small.", "Where the asymmetry is near 1, Vzz's sign and axis say little."]}, "run_times": {"this_property": ["r²SCAN single point with electric field gradients (12 atoms, 936 k-points): 4.7 min on 4 vCPUs (Intel Xeon).", "r²SCAN single point with electric field gradients on a coarser k-mesh as a check (12 atoms, 420 k-points): 2.2 min on 4 vCPUs (Intel Xeon).", "r²SCAN single point (12 atoms, 384 k-points): 2.3 min on 4 vCPUs (Intel Xeon).", "Together these used 37 vCPU-minutes."]}}